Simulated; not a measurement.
{"formula": "Al2SbAs", "space_group": "P-4m2", "property": "large polarons", "method": {"name": "r²SCAN+rVV10, by Fröhlich's model and Feynman's solution of it, from the band masses, the Born charges and the vibrations at Γ, with the response to a field in r²SCAN", "program": "dft", "known_error": "In our tests on six simple semiconductors and halides, the electrons' coupling lay within 20% of the value that follows from measurements in five (listed by Devreese, arXiv:cond-mat/0004497) and was half of it in CuCl (whose measured phonon we took from memory), and holes, edges of d or f bands and compounds of Pb, Bi or Po weren't tested."}, "notes": ["Spin–orbit coupling is left out. Where the edge is made of the p, d or f levels of Sb or As, it can change a mass severalfold, and the other values change with the mass.", "Masses are in electron masses, at the polar phonons' energy from each band edge, and α is the Fröhlich coupling. The model leaves out short-range forces, which can trap a carrier whatever its α.", "The remaining notes are on the crystal's structure and ground state.", "Without spin–orbit coupling, a narrow gap in r²SCAN+rVV10 of a compound of Sb, Te, Hg or Tl can be too wide as well as too narrow.", "With spin–orbit coupling a gap in r²SCAN+rVV10 is usually too narrow, so it needn't be nearer the real one than the gap without."], "caution": "Some of these results are doubtful; see the notes after them.", "structure": {"cell": {"a": 4.178, "c": 5.918}, "sites": [["Al", "2g", 0, 0.5, 0.2691], ["Sb", "1a", 0, 0, 0], ["As", "1c", 0.5, 0.5, 0.5]], "relaxed_in": "r²SCAN+rVV10", "starting_structure": "a calculated one from the Open Quantum Materials Database"}, "values": {"electron_frohlich_coupling": 0.128, "electron_polaron_binding_meV": 5.8, "electron_polaron_mass_m_e": 0.2, "hole_frohlich_coupling": 0.181, "hole_polaron_binding_meV": 8.2, "hole_polaron_mass_m_e": 0.35, "mean_longitudinal_polar_phonon_meV": 45}, "ground_state": {"method": "r²SCAN+rVV10", "program": "dft", "energy_above_hull_meV_per_atom": 37, "magnetic_order": "none"}, "notes_on_the_results": {"notes": ["ε∞ is 9.36 and ε₀ is 11.1, and 1/ε∞ − 1/ε₀, as a mean over directions, is 0.0164. The longitudinal polar modes that screen most lie at about 45 meV.", "Electrons, at Γ: the conductivity mass is 0.20, and α uses ⟨√m⟩² = 0.20. Summed over the polar modes, α is 0.13, and with a mean phonon of 45 meV the length √(ħ/2mω) is 20.5 Å. The polaron is bound by 5.8 meV, and its mass is 0.20.", "Holes, at Γ: the conductivity mass is 0.34, and α uses ⟨√m⟩² = 0.40, over 2 bands. Summed over the polar modes, α is 0.18, and with a mean phonon of 45 meV the length √(ħ/2mω) is 14.5 Å. The polaron is bound by 8.2 meV, and its mass is 0.35. With the band's anisotropy, the coupling is taken to add to the polaron's mass as α = 0.20 would in a round band. By direction and band, the masses run from about 0.099 to 2.2 or more, so one mass stands for them only roughly.", "With so narrow a calculated gap, ε∞ and a light band's mass can be far off, and the polarons' values with them."]}, "run_times": {"this_property": ["r²SCAN+rVV10 finite-difference Γ-point phonons with their ground state (4 atoms, 216 k-points): 54 s on 16 vCPUs (AMD EPYC).", "r²SCAN DFPT permittivity and Born charges with their ground state (4 atoms, 216 k-points, 672-point k-mesh for the field's response in a reduced basis): 2.3 min on 4 vCPUs (AMD EPYC).", "r²SCAN+rVV10 single point with band energies, 2 runs (4 atoms, 96 k-points): 5 s (bands at 3 k-points) and 6 s (bands at 49 k-points) on 4 vCPUs (AMD EPYC).", "Together these used 24 vCPU-minutes."]}}